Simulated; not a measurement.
{"property": "capture of carriers at a defect's level", "host": "zinc-blende CdTe", "formula": "CdTe", "space_group": "F-43m", "defect": "Ni on a site of Cd", "symbol": "Ni_Cd", "level": "(0/-1)", "series": ["Capture at the levels of Ni_Cd in zinc-blende CdTe", "Capture at the (0/-1) level of Ni_Cd in zinc-blende CdTe, alone and with a neighbouring defect", "Capture at the (0/-1) level of defects on a site of Cd in zinc-blende CdTe", "Capture at the (0/-1) level of Ni on a cation's site, in several hosts"], "method": "Every value is calculated by DFT, and not measured, in our plane-wave PAW DFT code. Each is under its method's name: the screened hybrid HSE06; DD-r²SCAN, which is r²SCAN with a share of 1/ε∞ = 0.133 of unscreened exact exchange; the middle-range hybrid HISS; or plain r²SCAN, whose gap is too narrow. The cell has 216 sites, on r²SCAN's lattice, with one mean-value k-point and smooth cutoffs centred on 360 eV (HSE06 and HISS) and 540 eV (DD-r²SCAN and r²SCAN). The defect's runs and the band edges take large frozen cores for Cd and Te. Each charge's start came from a search of many sites, shapes and spins in r²SCAN and HSE06. HSE06 relaxed those starts. To find two states that a downhill path joins, one charge's structure is then given the other charge and relaxed. Each method relaxed both states at those spins, and followed each along the line through the minima, with closed shells kept unpolarised. Lower electronic states were searched for at both minima's structures, and not at the other points. The points take a looser SCF tolerance than the default, which moved a test's energy by under 0.2 meV. Where the carrier leaves its orbital on the defect, the difference of the two curves is extended as a straight line. Levels have Kumagai and Oba's correction (Phys. Rev. B 89, 195205), and count from that method's own band edges. The ions beyond the cell are added, as a second vibration that a point charge displaces, to the relaxation energies, Huang–Rhys factors, light, barriers and cross-sections. Cross-sections follow Alkauskas, Yan and Van de Walle (Phys. Rev. B 90, 075202), on each method's anharmonic curves. All take HSE06's electron–phonon coupling with the bands within 26 meV of the edge, uncorrected for the cell's charge, and a point charge's Sommerfeld factor at HSE06's harmonic mean mass. That analysis is by our own code. There is no spin–orbit coupling, dispersion term, vibrational entropy or narrowing of the gap by vibrations.", "lab_check": {"result": "This kind missed most of the marks that were set before it was compared with measurements. Only its levels passed. The figures are HSE06's, mostly for Si, Ge and GaN, and no gate oxide or silicon nitride was checked.", "levels": "Passed in HSE06 and DD-r²SCAN, and missed in the other two. 55 of 57 were found, and missed by 0.13 eV on average (10% of the gap), and by up to 0.67. DD-r²SCAN's missed by 0.13, HISS's by 0.18 and r²SCAN's by 0.28. Differences within a host missed by 0.14 eV, which is 90% of their mean size, though those over 0.2 eV had the right sign in 93% of pairs. The only three in oxides (Ga₂O₃ and ZnO) were all about 0.4 eV too shallow (34 to 71% of their depth). HSE06's gaps of GaN and AlN are 8% too narrow, and the other hybrids' 5 to 16% too wide. Oxides' gaps may be further off.", "relaxation_energies": "Missed. 20 were too large by 0.17 eV on average (53% of the measured mean), as an offset and not a factor, and the other hybrids' were larger still. In GaN about 0.07 eV of that comes from how the measured ones are defined. Changes within a host were good to 28%, and those over 0.1 eV had the right sign in 96% of pairs. Ten phonon energies were 37% too low, largely as they leave out the ions beyond the cell.", "light": "Missed. All 16 energies were too low, by 0.45 eV on average (17%; DD-r²SCAN's missed by 12% and HISS's by 11%) and by up to 1.3 in ZnO, though changes over 0.2 eV within a host all had the right sign. Ten widths in GaN were within 11% on average, but their order was unreliable.", "cross_sections": "Missed badly. 30 of 44 got a value. The 16 that release under three times their relaxation energy were off by a median factor of 10, and by up to 10⁵. The other 14 were off by a median factor of about 6,000, and by up to 10¹⁰ or more, nearly all too low, as were all 7 at attractive centres.", "barriers": "Missed. The cross-sections' own had a value for only 11, which missed by 0.02 eV on average, or as much as their size. Of the 16 classical barriers on the curves, 8 were under 0.1 eV, and the rest were 0.12 to 2.3 eV. So a high barrier or a small cross-section here doesn't show that the real capture is slow."}, "known_error": "A random sample, of 69 levels of 25 defects, was repeated in HSE06 in a cell about twice as large, at one k-point. In gaps over 2 eV the levels moved by 0.3% of the gap on average, the relaxation energies by 1.5% of their mean and the barriers by 5% of theirs. In narrower gaps those were 1.3%, 7% and 27%, the last mostly in a few cases. Cross-sections typically moved under twofold, but at worst by over 10⁵ (in Ge). By the later, fuller set of those repeats, about one in nine distances between the minima, and one in seven Huang–Rhys factors, moved by 10% or more. Searching 26 crossings in all coordinates changed their barriers by about 20% of their mean, and lowered 5 by over 0.1 eV. In a small cell, VASP's HSE06 repeated 172 sums of the two relaxation energies to 0.3% of their mean in the wider gaps, and to 0.5% in the narrower. In one more it ended in another electronic state, and was 55% higher. A barrier that rests on an extended curve is rough. Searching 47 defects again, with three times the random moves, found a state that was over 0.1 eV lower at 5 of their 154 stable charges (3%), all in oxides.", "definitions": "Q is the mass-weighted distance along the straight line from the higher charge's minimum (x = 0) to the lower's (x = 1). A charge's relaxation energy is its energy at the other's structure above its own minimum. Its phonon energy is from the cell's curvature along Q about that minimum, and its Huang–Rhys factor counts the phonons in its relaxation. A barrier on the curves is the least classical energy at which the two states meet, with the carrier at its band's edge. Tunnelling or a crossing off the line can make a real activation energy far lower, and a repulsive centre's field adds to it. Marcus's is (released − λ)²/4λ, for the mean relaxation energy λ, where the two are within twofold. A capture is inverted if it releases more than the final charge's relaxation energy. Light's energies are vertical ones, between the level and that band's edge. They're given where they lie in the gap and both charges keep the carrier on the defect, and don't show that it glows. A width is at half height, for a Gaussian. It takes one vibration along the line for all those in the cell, and so is narrower than they would give wherever soft and stiff ones both take part. A cross-section is for direct capture by many phonons alone, into one final structure, and is the coefficient over √(3kT/m), with the density-of-states mass. It leaves out capture through excited or hydrogen-like states, other vibrations, Auger capture and light, so a real one can be far larger. The carrier is taken to be in its band, though many oxides trap holes by themselves. A host's atom between the sites, with an empty site beside it, has sometimes just swung aside by about 1 Å, with its bonds whole. A small v is a vacancy.", "band_gap_eV": {"HSE06": 1.51, "DD-r²SCAN": 1.8, "HISS": 1.85, "r²SCAN": 1.17}, "level_above_valence_band_eV": {"HSE06": 1.11, "DD-r²SCAN": 1.4, "HISS": 1.17, "r²SCAN": 0.99}, "distance_between_the_minima_u½Å": {"HSE06": 3.55, "DD-r²SCAN": 3.56, "HISS": 3.23, "r²SCAN": 3.72}, "longest_move_of_an_atom_Å": {"HSE06": 0.11, "DD-r²SCAN": 0.12, "HISS": 0.1, "r²SCAN": 0.12}, "part_of_each_relaxation_energy_from_ions_beyond_the_cell_eV": 0.04, "states": [{"charge": 0, "net_spin_μB": 2, "structure_in_HSE06": "One Ni lies on a 4-fold site of Cd, with 4 Te at 2.65 to 2.66 Å.", "relaxation_energy_eV": {"HSE06": 0.17, "DD-r²SCAN": 0.17, "HISS": 0.17, "r²SCAN": 0.15}, "phonon_energy_meV": {"HSE06": 9, "DD-r²SCAN": 9, "HISS": 10, "r²SCAN": 8}, "Huang_Rhys_factor": {"HSE06": 16.0, "DD-r²SCAN": 16.0, "HISS": 15.0, "r²SCAN": 16.0}}, {"charge": -1, "net_spin_μB": 1, "structure_in_HSE06": "One Ni lies on a 4-fold site of Cd, with 4 Te at 2.62 to 2.67 Å.", "relaxation_energy_eV": {"HSE06": 0.16, "DD-r²SCAN": 0.17, "HISS": 0.17, "r²SCAN": 0.15}, "phonon_energy_meV": {"HSE06": 9, "DD-r²SCAN": 9, "HISS": 10, "r²SCAN": 8}, "Huang_Rhys_factor": {"HSE06": 15.0, "DD-r²SCAN": 16.0, "HISS": 14.0, "r²SCAN": 15.0}}], "electron_capture": {"reaction": "Ni_Cd(0) + e⁻ → Ni_Cd(-1)", "centre": "neutral", "energy_released_eV": {"HSE06": 0.4, "DD-r²SCAN": 0.4, "HISS": 0.68, "r²SCAN": 0.18}, "barrier_on_the_curves_eV": {"HSE06": 0.1, "DD-r²SCAN": 0.08, "HISS": 0.43, "r²SCAN": 0.0}, "Marcus's_barrier_eV": {"HSE06": 0.09, "DD-r²SCAN": 0.07, "HISS": 0.38, "r²SCAN": 0.0}, "emitted_light_eV": {"HSE06": 0.24, "DD-r²SCAN": 0.23, "HISS": 0.51}, "its_width_at_0_K_eV": {"HSE06": 0.1, "DD-r²SCAN": 0.1, "HISS": 0.11}, "absorbed_light_that_frees_the_carrier_eV": {"HSE06": 0.57, "DD-r²SCAN": 0.57, "HISS": 0.85, "r²SCAN": 0.33}, "doubts_on_the_cross_section": "The coupling along the line is very weak, as it is where symmetry forbids it, so other vibrations, or a band just past the edge, may carry the capture. The coupling is that of one of several orbitals of nearly the same energy, so the carrier's own may differ. With the coupling at Ni_Cd(0) instead, HSE06 gives 1.1e-19 cm².", "direct_multiphonon_cross_section_at_300_K_cm²": {"HSE06": 4.6e-23, "DD-r²SCAN": 7e-23, "HISS": "under 1e-24", "r²SCAN": 6.9e-22}, "in_HSE06": {"coupling_eV_per_u½Å": 0.0, "coupling_taken_at": "Ni_Cd(-1)", "Sommerfeld_factor_at_300_K": 1.0, "coefficient_at_300_K_cm³_per_s": 1.7e-15, "cross_section_cm²": {"150 K": 5.9e-24, "450 K": 9.6e-23}, "its_activation_energy_near_300_K_eV": 0.06}}, "hole_capture": {"reaction": "Ni_Cd(-1) + h⁺ → Ni_Cd(0)", "centre": "attractive", "energy_released_eV": {"HSE06": 1.11, "DD-r²SCAN": 1.4, "HISS": 1.17, "r²SCAN": 0.99}, "barrier_rests_on_an_extended_curve_in": "HSE06, DD-r²SCAN, HISS and r²SCAN", "barrier_on_the_curves_eV": {"HSE06": 1.31, "DD-r²SCAN": 2.16, "HISS": 1.52, "r²SCAN": 1.19}, "Marcus's_barrier_eV": {"HSE06": 1.33, "DD-r²SCAN": 2.2, "HISS": 1.47, "r²SCAN": 1.16}, "emitted_light_eV": {"HSE06": 0.94, "DD-r²SCAN": 1.23, "HISS": 1.0, "r²SCAN": 0.84}, "its_width_at_0_K_eV": {"HSE06": 0.11, "DD-r²SCAN": 0.11, "HISS": 0.11, "r²SCAN": 0.1}, "absorbed_light_that_frees_the_carrier_eV": {"HSE06": 1.27, "DD-r²SCAN": 1.57, "HISS": 1.34, "r²SCAN": 1.15}, "doubts_on_the_cross_section": "In HSE06 the capture releases over three times its relaxation energy, where one vibration gives far too little, and other routes usually take over. The coupling is that of one of several orbitals of nearly the same energy, so the carrier's own may differ. An attractive centre often captures much faster through its hydrogen-like states.", "direct_multiphonon_cross_section_at_300_K_cm²": {"HSE06": "under 1e-24", "DD-r²SCAN": "under 1e-24", "HISS": "under 1e-24", "r²SCAN": "under 1e-24"}, "in_HSE06": {"coupling_eV_per_u½Å": 0.0033, "coupling_taken_at": "Ni_Cd(0)", "Sommerfeld_factor_at_300_K": 7.1}}, "agreement_between_methods": {"the_level_lies": {"in the gap's upper half": "HSE06, DD-r²SCAN, HISS and r²SCAN"}, "the_lower_barrier_on_the_curves_is": {"the electron's": "HSE06, DD-r²SCAN, HISS and r²SCAN"}, "the_electron's_capture_is": {"inverted": "HSE06, DD-r²SCAN, HISS and r²SCAN"}, "the_hole's_capture_is": {"inverted": "HSE06, DD-r²SCAN, HISS and r²SCAN"}, "range_of_λ_among_the_hybrids_as_percent_of_its_mean": 3}, "atoms_in_HSE06": {"orbital_that_takes_the_carrier": "By Löwdin's projections at x = 0.5 and one k-point, which can make like atoms differ, it has 77% on Ni1 (mostly d), 7% on Te3 (mostly p) and 7% on Te2 (mostly p), and 1% on the half of the atoms that is furthest from the defect.", "bonds_and_near_distances_that_change_most_Å_from_0_to_-1": ["Cd6–Te3 2.858 → 2.808", "Cd4–Te2 2.858 → 2.808", "Cd5–Te2 2.858 → 2.813", "Cd7–Te3 2.858 → 2.813", "Cd2–Te1 2.858 → 2.814", "Cd3–Te1 2.858 → 2.814"], "columns": "atom | place at x = 0, in Å from the defect's middle | move to x = 1, in Å | moments at x = 0 and 1, in μB | Bader charges likewise", "nearest_atoms": ["Ni1 | 0.00 0.00 0.00 | 0.11 -0.01 0.01 | 1.60 0.96 | 0.61 0.29", "Te1 | -1.41 -1.59 1.59 | -0.02 0.04 -0.04 | 0.07 0.01 | -0.61 -0.59", "Te2 | 1.59 -1.58 -1.41 | -0.01 -0.03 -0.05 | 0.07 0.00 | -0.61 -0.58", "Te3 | 1.59 1.42 1.58 | -0.01 0.05 0.03 | 0.07 0.00 | -0.61 -0.58", "Te4 | -1.53 1.53 -1.53 | 0.04 -0.07 0.07 | 0.03 0.00 | -0.66 -0.58", "Cd1 | 0.05 3.21 -3.21 | -0.05 -0.07 0.07 | 0.01 0.00 | 0.62 0.62", "Cd2 | -3.15 -3.27 0.07 | 0.02 0.02 0.03 | 0.01 0.00 | 0.63 0.62", "Cd3 | -3.15 -0.07 3.27 | 0.02 -0.03 -0.02 | 0.01 0.00 | 0.63 0.62", "Cd4 | 0.07 -3.27 -3.15 | 0.03 -0.01 -0.02 | 0.01 0.00 | 0.63 0.62", "Cd5 | 3.27 -0.07 -3.15 | -0.01 -0.05 0.01 | 0.01 0.00 | 0.63 0.62", "Cd6 | 0.07 3.15 3.27 | 0.03 0.02 0.01 | 0.01 0.00 | 0.63 0.62", "Cd7 | 3.27 3.15 0.07 | -0.01 -0.01 0.05 | 0.01 0.00 | 0.63 0.62"]}, "curves_in_HSE06": {"columns": "x | Q in u½Å | the cell's energy in eV above its own minimum, of Ni_Cd(0) | of Ni_Cd(-1). Brackets mark a point that the curve leaves out, as one charge's electrons are changing their state there or before it, and a dash one that wasn't obtained.", "points": ["-4.68 | -16.59 | 2.585 | 3.537", "-3.39 | -12.02 | 1.391 | 2.184", "-2.20 | -7.79 | 0.594 | 1.191", "-1.05 | -3.72 | 0.138 | 0.503", "0.00 | 0.00 | 0.000 | 0.123", "0.25 | 0.89 | 0.008 | 0.070", "0.50 | 1.77 | 0.032 | 0.031", "0.75 | 2.66 | 0.072 | 0.008", "1.00 | 3.55 | 0.128 | 0.000", "2.05 | 7.28 | 0.549 | 0.146", "3.12 | 11.08 | (1.082) | 0.610", "4.19 | 14.87 | – | 1.408", "5.30 | 18.79 | – | 2.608"]}, "host_crystal": {"primitive_cell_Å": ["3.2787 -3.2787 0.0000", "-3.2787 0.0000 -3.2787", "3.2787 3.2787 0.0000"], "supercell_matrix": [[-3, -6, -3], [-3, 0, 3], [-3, 0, -3]], "nearest_image_Å": 19.7, "means_over_directions_in_r²SCAN": {"optical_permittivity": 7.52, "static_permittivity": 10.7, "mean_longitudinal_optical_phonon_meV": 20}, "masses_of_one_band_and_valley_in_HSE06": {"electron": {"density_of_states": 0.097, "harmonic_mean": 0.097}, "hole": {"density_of_states": 0.79, "harmonic_mean": 0.22}}}, "run_times": ["HSE06 relaxation and search for lower electronic states in our DFT code, 3 runs (216 atoms): 97 to 149 s each on one H100.", "HSE06 in our DFT code: both charges' relaxations, the points of both curves, and the searches for lower electronic states (216 atoms): 1,220 s on one H100.", "HSE06 relaxation of the perfect supercell, and band edges in the primitive cell, in our DFT code (216 atoms): 21 s on one H100.", "HSE06 electron–phonon couplings with the band edges in our DFT code (216 atoms): 834 s on one H100.", "DD-r²SCAN in our DFT code: both charges' relaxations, the points of both curves, and the searches for lower electronic states (216 atoms): 2,563 s on one H100.", "DD-r²SCAN relaxation of the perfect supercell, and band edges in the primitive cell, in our DFT code (216 atoms): 25 s on one H100.", "HISS in our DFT code: both charges' relaxations, the points of both curves, and the searches for lower electronic states (216 atoms): 1,434 s on one H100.", "HISS relaxation of the perfect supercell, and band edges in the primitive cell, in our DFT code (216 atoms): 56 s on one H100.", "r²SCAN in our DFT code: both charges' relaxations, the points of both curves, and the searches for lower electronic states (216 atoms): 7,221 s on 32 vCPUs (AMD EPYC).", "r²SCAN relaxation of the perfect supercell, and band edges in the primitive cell, in our DFT code (216 atoms): 107 s on 32 vCPUs (Intel Xeon)."]}